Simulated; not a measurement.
{"formula": "Mg2Ag3Zn2", "space_group": "C2/m", "property": "electric field gradients and quadrupole couplings", "method": {"name": "r²SCAN", "program": "dft", "known_error": "In our tests on 74 crystals, 83 quadrupole couplings of various elements lay typically 10% from the measured ones, and within 25% four times in five, though small ones can be far off."}, "notes": ["The gradients are for atoms at rest. Vzz is the tensor's principal value of largest size. A coupling is the size of eQVzz/h, for the isotope's tabulated quadrupole moment Q (Stone, IAEA, INDC(NDS)-0833, 2021). A site's number counts its element's sites in the structure's order."], "caution": "Some of these results are doubtful; see the notes after them.", "structure": {"cell": {"a": 9.617, "b": 4.494, "c": 5.446, "beta": 86.86}, "sites": [["Mg", "4i", 0.4134, 0, 0.2766], ["Ag", "2a", 0, 0, 0], ["Ag", "4i", 0.2865, 0, 0.8196], ["Zn", "4i", 0.1271, 0, 0.4156]], "relaxed_in": "r²SCAN", "starting_structure": "a calculated one from the Alexandria database"}, "values": {"sites": {"Mg": {"Vzz_1e21_V_per_m2": 0.21, "asymmetry": 0.66, "isotope": "25Mg", "quadrupole_coupling_size_MHz": 0.994, "highest_NQR_line_MHz": 0.278}, "Ag1": {"Vzz_1e21_V_per_m2": -3.96, "asymmetry": 0.71}, "Ag2": {"Vzz_1e21_V_per_m2": 1.93, "asymmetry": 0.11}, "Zn": {"Vzz_1e21_V_per_m2": 0.8, "asymmetry": 0.21, "Vzz_axis": "at 15° to its shortest bond (to Zn)", "isotope": "67Zn", "quadrupole_coupling_size_MHz": 2.35, "highest_NQR_line_MHz": 0.699}}}, "ground_state": {"method": "r²SCAN", "program": "dft", "energy_above_hull_meV_per_atom": 40, "magnetic_order": "none"}, "notes_on_the_results": {"notes": ["At Mg, Ag1 and Ag2, a coarser mesh of k-points may change the gradient by up to a quarter, or by 0.04 × 10²¹ V/m² where it is small.", "The remaining notes are on the crystal's structure and ground state.", "The crystal's relaxation moved far from the starting structure."]}, "run_times": {"this_property": ["r²SCAN single point with electric field gradients, 2 runs (7 atoms): 25 s (1,620 k-points) and 50 s (3,456 k-points) on 16 vCPUs (Intel Xeon)."]}}